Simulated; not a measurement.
{"formula": "Ca2MnScO6", "space_group": "P2_1/c", "property": "band gap", "method": {"name": "HSE06, without phonons or spin–orbit coupling", "program": "The DFT code, with its own PAW data", "known_error": "In our tests on 44 magnetic insulators of 3d metals, HSE06 missed the measured gap, mostly an edge of absorption, by 0.7 eV on average, and was usually too wide."}, "notes": ["HSE06 can hold up moments and open a false gap in a compound that is really a metal, as many with one d electron or a mixed valence are.", "The remaining notes are on the crystal's structure and ground state.", "r²SCAN+U can choose the wrong magnetic order, or give one to a crystal that really has none."], "caution": "The crystal's structure or ground state is in some doubt; see the notes after the results.", "values": {"band_gap_eV": 0.4, "gap_type": null, "least_direct_gap_eV": null, "sizes_of_the_largest_moments_within_atomic_spheres_μB": {"Mn": 2.68, "O": 0.53}}, "structure": {"cell": {"a": 5.404, "b": 5.523, "c": 9.329, "beta": 125.16}, "sites": [["Ca", "4e", 0.2355, 0.0486, 0.7497], ["Mn", "2a", 0, 0, 0], ["Sc", "2d", 0.5, 0, 0.5], ["O", "4e", 0.1478, 0.2224, 0.4521], ["O", "4e", 0.2339, 0.7001, 0.456], ["O", "4e", 0.3262, 0.0226, 0.2371]], "relaxed_in": "r²SCAN+U (U = 1.7 eV on Mn)", "starting_structure": "a calculated one from the Alexandria database"}, "ground_state": {"method": "r²SCAN+U", "program": "dft", "energy_above_hull_meV_per_atom": 77, "band_gap_eV": 0.0, "magnetic_order": "ferromagnetic"}, "notes_on_the_results": {"notes": ["By itself the majority spin has a gap of 0.40 eV, and the minority spin one of 4.38.", "The band edges were sought over the whole zone, but the least direct gap wasn't.", "HSE06's state is the lowest that the DFT code found in a search among other orbitals, spin states and valences, in the ground state's cell and magnetic order.", "It lies 3.0 meV per atom below the state that HSE06 reaches without a search, which has no gap.", "Atoms of O whose moments are alike in size in r²SCAN+U, at about 0.16 μB, have from 0.08 to 0.53 μB in it.", "Its electrons have less symmetry than the structure, which wasn't relaxed in that state.", "A distortion would probably widen the gap.", "The search can miss a lower state, and doesn't try orders of the charges or orbitals that need a larger cell.", "The gap is from a k-mesh of 64 points, and changes by under 1% on one of 198.", "The remaining notes are on the crystal's structure and ground state.", "The crystal comes out as a metal with its U, which suits insulators: a U favours moments, and an order of charges or orbitals that would open a gap can be missed."]}, "run_times": {"this_property": ["HSE06 single point (20 atoms, 64 k-points, spin-polarised): 72 s on 16 vCPUs (Intel Xeon).", "HSE06 search for a lower state of the electrons (20 atoms, 64 k-points, spin-polarised): 18 min on 16 vCPUs (Intel Xeon).", "HSE06 single point with a search for the band edges (20 atoms, 64 k-points, spin-polarised): 3.1 min on 16 vCPUs (Intel Xeon).", "HSE06 single point with a search for the band edges, on a denser k-mesh (20 atoms, 198 k-points, spin-polarised): 7.9 min on 16 vCPUs (Intel Xeon).", "Together these used 8.0 vCPU-hours."]}}